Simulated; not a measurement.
{"formula": "RuZnP", "space_group": "Pnma", "property": "orbital make-up of the electronic states", "method": {"name": "r²SCAN, with Löwdin's projections of the states", "program": "our DFT code", "known_error": "In our tests on 61 crystals, our DFT code and VASP agreed within 0.05 eV on a centre and 1 point on a share nine times in ten, but another choice of orbitals often changes a share by 10 to 60% of itself, and typically moves a centre by 0.1 eV, or by 0.3 for an early metal's d and 0.7 for a metal's p."}, "notes": ["Our DFT code projects the states on free atoms' orbitals, made orthogonal by Löwdin's method, and our own script averages over energy, so counts and shares are approximate.", "A shell's centre is the mean energy of the middle 80% of its filled states, over all its element's atoms, and its marks are the means around their 10% and 90% points. Its count includes its share of the bonds, so a formally empty shell has one too.", "In our tests against measurement (in arXiv:1505.05245 and arXiv:2007.11150), r²SCAN put the d states of Zn and Cd 1.6 to 3.2 eV too high.", "Energies are from the Fermi level, and states are counted down to −12 eV, or −17 for Zn 3d and P 3p. A shell may have gaps between its marks, so its centre is a mean and needn't be a level. Weight in a distant band can pull a mark far out, and the centre too.", "Densities of states are of both spins, and are converged to about 5%, except beside narrow peaks and in dips. Those at the Fermi level are averaged over about 0.1 eV, so beside a steep edge they take in its tail.", "The rest of the states lies in shells that aren't named, such as most elements' outer s, or in no orbital, as between the atoms. Most metals' empty p shells aren't projected on, so their neighbours' counts and shares take in part of that weight."], "values": {"filled_shells": {"Ru 4d": {"electrons_per_atom": 7.5, "centre_eV": -3.08, "lower_mark_eV": -6.2, "upper_mark_eV": -1.0}, "Zn 3d": {"electrons_per_atom": 10.0, "centre_eV": -7.83, "lower_mark_eV": -8.3, "upper_mark_eV": -7.0}, "P 3p": {"electrons_per_atom": 3.7, "centre_eV": -5.24, "lower_mark_eV": -8.0, "upper_mark_eV": -1.9}}, "states_at_the_fermi_level_per_eV_per_atom": 0.31, "mean_states_per_eV_per_atom_in_ranges_from_the_fermi_level": {"−1.5 to 0 eV": 0.44, "−0.3 to 0 eV": 0.37, "0 to 0.3 eV": 0.28, "0 to 1.5 eV": 0.38}, "shares_at_the_fermi_level_percent": {"Ru 4d": 56, "P 3p": 24, "Zn 3d": 1, "the rest": 19}, "states_at_the_fermi_level_per_eV_per_atom_of_its_element": {"Ru 4d": 0.52, "Zn 3d": 0.009, "P 3p": 0.22}}, "structure": {"cell": {"a": 6.347, "b": 3.9, "c": 6.792}, "sites": [["Ru", "4c", 0.1636, 0.25, 0.0195], ["Zn", "4c", 0.0504, 0.25, 0.6262], ["P", "4c", 0.315, 0.25, 0.3404]], "relaxed_in": "r²SCAN", "starting_structure": "a calculated one from the Alexandria database"}, "ground_state": {"method": "r²SCAN", "program": "our DFT code", "energy_above_hull_meV_per_atom": 57, "magnetic_order": "none"}, "notes_on_the_results": {"notes": ["Within 1.5 eV of the Fermi level the density of states, per eV and atom and averaged over about 0.1 eV, is highest (0.80) at +1.25 eV. Within 1.5 eV of the Fermi level it is lowest (0.21) at +0.90 eV."]}, "run_times": {"this_property": ["Our DFT code, r²SCAN single point with density of states (12 atoms, 324 k-points, 1,870-point k-mesh for the density of states): 29 s on 16 vCPUs (AMD EPYC)."]}}